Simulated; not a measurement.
{"formula": "YFe2Ga2B", "space_group": "P4/mmm", "property": "Bader charges", "method": {"name": "r²SCAN, with Bader's analysis of the density", "program": "our DFT code", "known_error": "In our tests on over 100 crystals, our DFT code's and VASP's mean charges of an element differed by 0.01 e in the median, and by about 0.3 e at most, in perchlorates, where our DFT code's match a calculation with all the electrons."}, "notes": ["A Bader charge is not an oxidation state: in a salt it's usually smaller, and in an alloy it also counts how the atoms share the space.", "Our own script averages the atoms' charges, and gives any maximum of the density on a bond between two like atoms of a non-metal or metalloid to those atoms.", "Electrons between the atoms, as in an electride, count as an atom's unless the density has a maximum there.", "The remaining notes are on the crystal's structure and ground state.", "r²SCAN puts the magnetic metals Cr, Fe and Co too low in energy beside many of their compounds, so one that has been made can seem unstable, most of all where that element is among its competing phases.", "r²SCAN can give a metal moments that are too large, or that the real one lacks, and can choose the wrong order."], "caution": "The crystal's structure or ground state is in some doubt; see the notes after the results.", "structure": {"cell": {"a": 4.005, "c": 5.45}, "sites": [["Y", "1a", 0, 0, 0], ["Fe", "2e", 0, 0.5, 0.5], ["Ga", "2h", 0.5, 0.5, 0.2292], ["B", "1b", 0, 0, 0.5]], "relaxed_in": "r²SCAN", "starting_structure": "a calculated one from the Alexandria database"}, "values": {"mean_charges_e": {"Y": 1.68, "Fe": 0.04, "Ga": -0.46, "B": -0.85}, "mean_basin_volumes_Å3": {"Y": 15.3, "Fe": 12.5, "Ga": 18.1, "B": 11.0}}, "ground_state": {"method": "r²SCAN", "program": "our DFT code", "energy_above_hull_meV_per_atom": 123, "magnetic_order": "antiferromagnetic"}, "notes_on_the_results": {"notes": ["The remaining notes are on the crystal's structure and ground state.", "In its magnetic order, a distortion strains the crystal by up to 1.2%, which is averaged out in the structure that is given."]}, "run_times": {"this_property": ["Our DFT code, r²SCAN single point with Bader charges (12 atoms, 504 k-points, spin-polarised): 44 s on 16 vCPUs (AMD EPYC)."]}}